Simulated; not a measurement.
{"formula": "Ag3SiS4", "space_group": "I-42m", "property": "orbital make-up of the electronic states", "method": {"name": "r²SCAN, with Löwdin's projections of the states", "program": "our DFT code", "known_error": "In our tests on 61 crystals, our DFT code and VASP agreed within 0.05 eV on a centre and 1 point on a share nine times in ten, but another choice of orbitals often changes a share by 10 to 60% of itself, and typically moves a centre by 0.1 eV, or by 0.3 for an early metal's d and 0.7 for a metal's p."}, "notes": ["Our DFT code projects the states on free atoms' orbitals, made orthogonal by Löwdin's method, and our own script averages over energy, so counts and shares are approximate.", "A shell's centre is the mean energy of the middle 80% of its filled states, over all its element's atoms, and its marks are the means around their 10% and 90% points. Its count includes its share of the bonds, so a formally empty shell has one too.", "Energies are from the Fermi level, and states are counted down to −12 eV, or −17 for Si 3p and S 3p. A shell may have gaps between its marks, so its centre is a mean and needn't be a level. Weight in a distant band can pull a mark far out, and the centre too.", "Densities of states are of both spins, and are converged to about 5%, except beside narrow peaks and in dips. Those at the Fermi level are averaged over about 0.1 eV, so beside a steep edge they take in its tail.", "The rest of the states lies in shells that aren't named, such as most elements' outer s, or in no orbital, as between the atoms. Most metals' empty p shells aren't projected on, so their neighbours' counts and shares take in part of that weight."], "structure": {"cell": {"a": 5.604, "c": 11.065}, "sites": [["Ag", "2a", 0, 0, 0], ["Ag", "4d", 0, 0.5, 0.25], ["Si", "2b", 0, 0, 0.5], ["S", "8i", 0.2194, 0.2194, 0.389]], "relaxed_in": "r²SCAN", "starting_structure": "a calculated one from the Open Quantum Materials Database"}, "values": {"filled_shells": {"Ag 4d": {"electrons_per_atom": 9.8, "centre_eV": -3.32, "lower_mark_eV": -4.6, "upper_mark_eV": -1.4}, "Si 3p": {"electrons_per_atom": 2.2, "centre_eV": null, "lower_mark_eV": null, "upper_mark_eV": -2.1}, "S 3p": {"electrons_per_atom": 4.8, "centre_eV": -3.13, "lower_mark_eV": -5.7, "upper_mark_eV": -0.5}}, "states_at_the_fermi_level_per_eV_per_atom": 0.91, "mean_states_per_eV_per_atom_in_ranges_from_the_fermi_level": {"−1.5 to 0 eV": 0.75, "−0.3 to 0 eV": 0.75, "0 to 0.3 eV": 0.41, "0 to 1.5 eV": 0.083}, "shares_at_the_fermi_level_percent": {"S 3p": 68, "Ag 4d": 28, "Si 3p": 1, "the rest": 3}, "states_at_the_fermi_level_per_eV_per_atom_of_its_element": {"Ag 4d": 0.67, "Si 3p": 0.052, "S 3p": 1.24}}, "ground_state": {"method": "r²SCAN", "program": "our DFT code", "energy_above_hull_meV_per_atom": 30, "magnetic_order": "none"}, "notes_on_the_results": {"notes": ["Part of Si 3p lies far down, among the s bands, which pull its lower mark down to −13.1 eV, and can pull its centre too, which comes out at −7.25 eV, so neither is given as a value.", "Within 1.5 eV of the Fermi level the density of states, per eV and atom and averaged over about 0.1 eV, is highest (1.05) at −0.90 eV. It stays above half of that from −2.63 to −0.58 eV, which reaches beyond those 1.5 eV. Within 1.5 eV of the Fermi level it is lowest (0.000) at +1.20 eV."]}, "run_times": {"this_property": ["Our DFT code, r²SCAN single point with density of states (8 atoms, 7×7×7 k-mesh, 13×13×13 k-mesh for the density of states): 20 s on 16 vCPUs (AMD EPYC)."]}}